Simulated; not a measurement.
{"formula": "Ti2MnPt", "space_group": "Fm-3m", "property": "relaxed structure and formation energy", "method": {"name": "r²SCAN", "program": "dft", "known_error": "On magnetic metals in our tests, it missed measured formation enthalpies by 0.08 eV per atom and volumes by 2% on average. Its competing phases and elements may have used any of our builds. Put on one zero, their energies agreed within 0.13 meV per atom in nine of ten, but about one magnetic run in fifty ended in another state."}, "notes": ["A learned potential took the relaxation's first steps, and DFT finished it. No distortion of lower symmetry was looked for, except any that an order of spins or orbitals brings, so the crystal may be unstable against one.", "The values with spin–orbit coupling rest on a further run, with no atom moved and the spins started along c. All the others leave it out.", "The hull is built from a list of measured and predicted phases of these elements, in the same method. Most of those were relaxed by a learned potential and then loosely by DFT, which in a few left the potential's cell as it was.", "In our tests the cohesive energies of 22 transition metals missed by 0.4 eV per atom on average, and a compound carries its elements' errors in proportion.", "The states at the Fermi level are averaged over about 0.1 eV.", "The formation energy is relative to ω-Ti (lower in r²SCAN than its usual form), antiferromagnetic δ-Mn (lower in r²SCAN than its usual form) and fcc Pt.", "r²SCAN can give a metal moments that are too large, or that the real one lacks, and can choose the wrong order."], "caution": "Some of these results are doubtful; see the notes after them.", "structure": {"cell": {"a": 6.225}, "sites": [["Ti", "8c", 0.25, 0.25, 0.25], ["Mn", "4a", 0, 0, 0], ["Pt", "4b", 0.5, 0.5, 0.5]], "relaxed_in": "r²SCAN", "before_relaxation": {"source": "a calculated one from the Alexandria database", "space_group": "Fm-3m", "cell": {"a": 6.147}, "sites": [["Ti", "8c", 0.25, 0.25, 0.25], ["Mn", "4a", 0, 0, 0], ["Pt", "4b", 0.5, 0.5, 0.5]]}}, "values": {"formation_energy_eV_per_atom": -0.54, "energy_above_hull_meV_per_atom": 88, "cohesive_energy_eV_per_atom": 5.11, "band_gap_eV": 0.0, "states_at_fermi_level_per_eV_per_atom": 0.99, "unenhanced_sommerfeld_coefficient_mJ_per_K2_per_mol_of_atoms": 2.33, "density_g_per_cm3": 9.52, "volume_Å3_per_atom": 15.07, "magnetic_order": "ferrimagnetic", "kind_of_order_is_decided_in_this_method": true, "net_moment_μB_per_formula_unit": 1.1, "formation_energy_with_spin_orbit_eV_per_atom": -0.544, "band_gap_with_spin_orbit_eV": 0.0, "states_at_fermi_level_with_spin_orbit_per_eV_per_atom": 0.95, "dimensions_of_bonding": 3, "is_polar": false, "nearest_neighbours_Å": {"Ti–Mn": 2.7, "Ti–Pt": 2.7}, "neighbours": {"Ti": "4 Pt at 2.70 Å, 4 Mn at 2.70 Å and 6 Ti at 3.11 Å", "Mn": "8 Ti at 2.70 Å and 6 Pt at 3.11 Å", "Pt": "8 Ti at 2.70 Å and 6 Mn at 3.11 Å"}, "lowest_mixture_of_other_formulas": [{"formula": "Ti3Pt", "space_group": "Pm-3n", "share_of_atoms": 0.5, "formation_energy_eV_per_atom": -0.694, "structure_is_from": "the Materials Project"}, {"formula": "TiMn2Pt", "space_group": "P4/mmm", "share_of_atoms": 0.5, "formation_energy_eV_per_atom": -0.561, "structure_is_from": "our own calculations"}], "energy_above_that_mixture_meV_per_atom": 88}, "notes_on_the_results": {"notes": ["Another structure of this formula, one from OQMD in space group P4/mmm, lies 66 meV per atom below the crystal. That structure has a formation energy of −0.606 eV per atom and 14.3 Å³ per atom, and is listed with 4 atoms in its primitive cell. On its own mesh of k-points, that structure's gap is zero in r²SCAN.", "The relaxed crystal is itself among the listed phases, one built by analogy with a form of Ti₂TcPt."]}, "run_times": {"relaxation_and_ground_state": ["The learned potential PET-OMat, first guess at the structure, which DFT may not use (4 atoms): 17 s on 4 vCPUs (AMD EPYC).", "r²SCAN single point, 3 runs (spin-polarised): from 8 s (4 atoms, 6×6×6 k-mesh) to 2.3 min (8 atoms, 256 k-points, light settings) on 4 vCPUs (Intel Xeon), summing to 3.0 min.", "r²SCAN single point (16 atoms, 128 k-points, spin-polarised, light settings): 3.8 min on 16 vCPUs (Intel Xeon).", "r²SCAN relaxation, 3 runs (4 atoms): from 7 s (9×9×9 k-mesh, 5 steps) to 15 s (9×9×9 k-mesh, spin-polarised, 6 steps) on 4 vCPUs (Intel Xeon), summing to 32 s.", "r²SCAN relaxation, 2 runs (spin-polarised): 16 s (4 atoms, 15×15×15 k-mesh, 10 steps) and 35 s (8 atoms, 288 k-points, 7 steps) on 16 vCPUs (Intel Xeon).", "r²SCAN single point, 4 runs (light settings): from 4 s (4 atoms, 8×8×8 k-mesh) to 70 s (16 atoms, 128 k-points, spin-polarised) on 4 vCPUs (Intel Xeon), summing to 98 s.", "r²SCAN relaxation, 3 runs (spin-polarised): from 48 s (8 atoms, 288 k-points, 5 steps) to 3.4 min (16 atoms, 196 k-points, 10 steps) on 16 vCPUs (Intel Xeon), summing to 6.3 min.", "r²SCAN single point with band energies (4 atoms, 15×15×15 k-mesh, bands at 132 k-points, spin-polarised): 12 s on 4 vCPUs (Intel Xeon).", "r²SCAN single point with density of states (4 atoms, 13×13×13 k-mesh, spin-polarised): 13 s on 4 vCPUs (Intel Xeon).", "r²SCAN+SOC single point with density of states (4 atoms, 13×13×13 k-mesh): 23 s on 16 vCPUs (Intel Xeon).", "Together these used 3.4 vCPU-hours."]}}